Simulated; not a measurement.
{"series": "A free film of polar orthorhombic (Pca2₁) Hf0.5Zr0.5O2 with (111) faces, 3 layers of cations thick, at its crystal's own lattice, with both faces ended alike", "what_changes": "the ending", "about": "These values are gathered from the members' own records, and the series may have further members that aren't given here. A pair of members is compared in the methods that have both. The methods disagree on it if two put it in opposite orders, each by more than any stated margin, and it's otherwise too close to tell if one is within that margin. Signs are counted likewise. A percentage is null where the mean size is within the margin. Agreement between methods doesn't show that they're right.", "quantities": [{"quantity": "the film's gap, in eV", "methods_and_checks": [{"for": ["bare"], "about": "Single points, in VASP unless another code is named, on r²SCAN+rVV10 structures that the learned potential PET-MAD searched, at 0 K with static nuclei. One-shot HSE06 is HSE06's energy and levels on r²SCAN+rVV10's orbitals, without self-consistency. The crystals' ionisation energies in HSE06, one-shot or self-consistent, against 9 from photoemission on oxides and GaN: 7% off on average (our mark is 10%), and 3 are too large in size; the changes between them are 71% off (mark 50%), and 24 of 27 go the right way. This missed our marks. A search with twice the effort, from another seed, found a lower form, by over 0.02 J/m², in 0 of 40 bare films that keep their phase. The largest gain was 0.00 J/m², or 0% of their mean surface energy. The records give the forms so found, but a film with no such start may have missed as much. One-shot gaps are wider than self-consistent ones by 10% in TiO2, 32% in CeO2, and within 5% of them in our other compounds that had both."}, {"for": ["4 × (H2O taken up) on each face"], "about": "Single points, in VASP unless another code is named, on r²SCAN+rVV10 structures that the learned potential PET-MAD searched, at 0 K with static nuclei. One-shot HSE06 is HSE06's energy and levels on r²SCAN+rVV10's orbitals, without self-consistency. The crystals' ionisation energies in HSE06, one-shot or self-consistent, against 9 from photoemission on oxides and GaN: 7% off on average (our mark is 10%), and 3 are too large in size; the changes between them are 71% off (mark 50%), and 24 of 27 go the right way. This missed our marks. A search with twice the effort, from another seed, found a lower form, by over 0.02 J/m², in 3 of 34 films with an ending or moved ions that keep their phase. The largest gain was 0.09 J/m², or 8% of their mean surface energy. The records give the forms so found, but a film with no such start may have missed as much. With hydrogen on the faces, the levels depend on which of several nearly tied arrangements is lowest. In 33 of our first 94 watered films with several forms, those within 0.1 eV of each other differed by over 0.5 eV in the vacuum's step, and by up to 1.9 eV, or 30% of an ionisation energy. One-shot gaps are wider than self-consistent ones by 10% in TiO2, 32% in CeO2, and within 5% of them in our other compounds that had both."}, {"for": ["4 × (O replaced by 2 F) on each face"], "about": "Single points, in VASP unless another code is named, on r²SCAN+rVV10 structures that the learned potential PET-MAD searched, at 0 K with static nuclei. One-shot HSE06 is HSE06's energy and levels on r²SCAN+rVV10's orbitals, without self-consistency. The crystals' ionisation energies in HSE06, one-shot or self-consistent, against 9 from photoemission on oxides and GaN: 7% off on average (our mark is 10%), and 3 are too large in size; the changes between them are 71% off (mark 50%), and 24 of 27 go the right way. This missed our marks. A search with twice the effort, from another seed, found a lower form, by over 0.02 J/m², in 3 of 34 films with an ending or moved ions that keep their phase. The largest gain was 0.09 J/m², or 8% of their mean surface energy. The records give the forms so found, but a film with no such start may have missed as much. One-shot gaps are wider than self-consistent ones by 10% in TiO2, 32% in CeO2, and within 5% of them in our other compounds that had both."}], "members": [{"member": "bare", "note": "Its faces have over 11 μC/cm² of uncancelled charge.", "r²SCAN+rVV10": 3.79, "one-shot HSE06": 5.0, "HSE06": 4.84}, {"member": "4 × (H2O taken up) on each face", "note": "Its faces have over 11 μC/cm² of uncancelled charge. Some of its molecules are on no cation, and its levels depend on how those are turned, so they aren't compared."}, {"member": "4 × (O replaced by 2 F) on each face", "note": "A film that we count as having left this phase is 0.04 J/m² lower in r²SCAN+rVV10. Its faces have over 11 μC/cm² of uncancelled charge. It may be partway to the tetragonal (P4₂/nmc) phase, whose crystal, turned and evenly strained, fits its middle better than its own does: the atoms are a root-mean-square 0.26 Å off, against 0.28. It was cut through a plane of cations, which left at least one face grooved or stepped, with its outer plane only partly filled. Its layers here are equal groups of cations in order of their heights as cut, and one may span two planes. It's so thin that our marks say little about its phase. It lies on another cut of the crystal than the one that breaks the fewest bonds, on which it ended higher or left its phase. Like films may lie on either cut, and a difference between them can be mainly due to that. The bare film that its change counts from lies on another cut of the crystal, so that change includes rearranging the film from one cut to the other.", "r²SCAN+rVV10": 5.12, "one-shot HSE06": 6.37, "HSE06": 6.28}], "agreement": {"margin": 0.05, "all methods": {"on_each_member's_sign": {"agree": 2, "disagree": 0}, "on_each_pair's_order": {"agree": 1, "disagree": 0}}, "one-shot HSE06 against r²SCAN+rVV10": {"on_each_member's_sign": {"agree": 2, "disagree": 0}, "on_each_pair's_order": {"agree": 1, "disagree": 0}, "mean_difference": 1.23, "mean_absolute_difference_as_percent_of_the_mean_size": 27.6, "mean_absolute_difference_in_changes_between_members_as_percent_of_their_mean_size": 3.0}, "HSE06 against r²SCAN+rVV10": {"on_each_member's_sign": {"agree": 2, "disagree": 0}, "on_each_pair's_order": {"agree": 1, "disagree": 0}, "mean_difference": 1.1, "mean_absolute_difference_as_percent_of_the_mean_size": 24.8, "mean_absolute_difference_in_changes_between_members_as_percent_of_their_mean_size": 8.3}}}, {"quantity": "the vacuum's level beside the polarisation's negative face, over that beside its positive one, in eV", "methods_and_checks": [{"for": ["bare"], "about": "Single points, in VASP unless another code is named, on r²SCAN+rVV10 structures that the learned potential PET-MAD searched, at 0 K with static nuclei. One-shot HSE06 is HSE06's energy and levels on r²SCAN+rVV10's orbitals, without self-consistency. It hasn't been checked against measurements. A search with twice the effort, from another seed, found a lower form, by over 0.02 J/m², in 0 of 40 bare films that keep their phase. The largest gain was 0.00 J/m², or 0% of their mean surface energy. The records give the forms so found, but a film with no such start may have missed as much."}, {"for": ["4 × (O replaced by 2 F) on each face"], "about": "Single points, in VASP unless another code is named, on r²SCAN+rVV10 structures that the learned potential PET-MAD searched, at 0 K with static nuclei. One-shot HSE06 is HSE06's energy and levels on r²SCAN+rVV10's orbitals, without self-consistency. It hasn't been checked against measurements. A search with twice the effort, from another seed, found a lower form, by over 0.02 J/m², in 3 of 34 films with an ending or moved ions that keep their phase. The largest gain was 0.09 J/m², or 8% of their mean surface energy. The records give the forms so found, but a film with no such start may have missed as much."}], "members": [{"member": "bare", "note": "Its faces have over 11 μC/cm² of uncancelled charge.", "r²SCAN+rVV10": 0.88, "r²SCAN": 0.88, "PBEsol": 0.8, "LDA": 0.8}, {"member": "4 × (O replaced by 2 F) on each face", "note": "A film that we count as having left this phase is 0.04 J/m² lower in r²SCAN+rVV10. Its faces have over 11 μC/cm² of uncancelled charge. It may be partway to the tetragonal (P4₂/nmc) phase, whose crystal, turned and evenly strained, fits its middle better than its own does: the atoms are a root-mean-square 0.26 Å off, against 0.28. It was cut through a plane of cations, which left at least one face grooved or stepped, with its outer plane only partly filled. Its layers here are equal groups of cations in order of their heights as cut, and one may span two planes. It's so thin that our marks say little about its phase. It lies on another cut of the crystal than the one that breaks the fewest bonds, on which it ended higher or left its phase. Like films may lie on either cut, and a difference between them can be mainly due to that. The bare film that its change counts from lies on another cut of the crystal, so that change includes rearranging the film from one cut to the other.", "r²SCAN+rVV10": 0.2, "r²SCAN": 0.21, "PBEsol": 0.18, "LDA": 0.18}], "agreement": {"margin": 0.05, "all methods": {"on_each_member's_sign": {"agree": 2, "disagree": 0}, "on_each_pair's_order": {"agree": 1, "disagree": 0}}, "r²SCAN against r²SCAN+rVV10": {"on_each_member's_sign": {"agree": 2, "disagree": 0}, "on_each_pair's_order": {"agree": 1, "disagree": 0}, "mean_difference": 0.005, "mean_absolute_difference_as_percent_of_the_mean_size": 0.9, "mean_absolute_difference_in_changes_between_members_as_percent_of_their_mean_size": 1.5}, "PBEsol against r²SCAN+rVV10": {"on_each_member's_sign": {"agree": 2, "disagree": 0}, "on_each_pair's_order": {"agree": 1, "disagree": 0}, "mean_difference": -0.05, "mean_absolute_difference_as_percent_of_the_mean_size": 9.3, "mean_absolute_difference_in_changes_between_members_as_percent_of_their_mean_size": 8.8}, "LDA against r²SCAN+rVV10": {"on_each_member's_sign": {"agree": 2, "disagree": 0}, "on_each_pair's_order": {"agree": 1, "disagree": 0}, "mean_difference": -0.05, "mean_absolute_difference_as_percent_of_the_mean_size": 9.3, "mean_absolute_difference_in_changes_between_members_as_percent_of_their_mean_size": 8.8}}}, {"quantity": "the polar shift in the film's middle, as a percentage of the crystal's", "methods_and_checks": [{"for": ["bare"], "about": "Single points, in VASP unless another code is named, on r²SCAN+rVV10 structures that the learned potential PET-MAD searched, at 0 K with static nuclei. One-shot HSE06 is HSE06's energy and levels on r²SCAN+rVV10's orbitals, without self-consistency. It hasn't been checked against measurements. A search with twice the effort, from another seed, found a lower form, by over 0.02 J/m², in 0 of 40 bare films that keep their phase. The largest gain was 0.00 J/m², or 0% of their mean surface energy. The records give the forms so found, but a film with no such start may have missed as much."}, {"for": ["4 × (H2O taken up) on each face"], "about": "Single points, in VASP unless another code is named, on r²SCAN+rVV10 structures that the learned potential PET-MAD searched, at 0 K with static nuclei. One-shot HSE06 is HSE06's energy and levels on r²SCAN+rVV10's orbitals, without self-consistency. It hasn't been checked against measurements. A search with twice the effort, from another seed, found a lower form, by over 0.02 J/m², in 3 of 34 films with an ending or moved ions that keep their phase. The largest gain was 0.09 J/m², or 8% of their mean surface energy. The records give the forms so found, but a film with no such start may have missed as much. With hydrogen on the faces, the levels depend on which of several nearly tied arrangements is lowest. In 33 of our first 94 watered films with several forms, those within 0.1 eV of each other differed by over 0.5 eV in the vacuum's step, and by up to 1.9 eV, or 30% of an ionisation energy."}, {"for": ["4 × (O replaced by 2 F) on each face"], "about": "Single points, in VASP unless another code is named, on r²SCAN+rVV10 structures that the learned potential PET-MAD searched, at 0 K with static nuclei. One-shot HSE06 is HSE06's energy and levels on r²SCAN+rVV10's orbitals, without self-consistency. It hasn't been checked against measurements. A search with twice the effort, from another seed, found a lower form, by over 0.02 J/m², in 3 of 34 films with an ending or moved ions that keep their phase. The largest gain was 0.09 J/m², or 8% of their mean surface energy. The records give the forms so found, but a film with no such start may have missed as much."}], "members": [{"member": "bare", "note": "Its faces have over 11 μC/cm² of uncancelled charge.", "r²SCAN+rVV10": 77.0}, {"member": "4 × (H2O taken up) on each face", "note": "Its faces have over 11 μC/cm² of uncancelled charge. Some of its molecules are on no cation, and its levels depend on how those are turned, so they aren't compared.", "r²SCAN+rVV10": 74.0}, {"member": "4 × (O replaced by 2 F) on each face", "note": "A film that we count as having left this phase is 0.04 J/m² lower in r²SCAN+rVV10. Its faces have over 11 μC/cm² of uncancelled charge. It may be partway to the tetragonal (P4₂/nmc) phase, whose crystal, turned and evenly strained, fits its middle better than its own does: the atoms are a root-mean-square 0.26 Å off, against 0.28. It was cut through a plane of cations, which left at least one face grooved or stepped, with its outer plane only partly filled. Its layers here are equal groups of cations in order of their heights as cut, and one may span two planes. It's so thin that our marks say little about its phase. It lies on another cut of the crystal than the one that breaks the fewest bonds, on which it ended higher or left its phase. Like films may lie on either cut, and a difference between them can be mainly due to that. The bare film that its change counts from lies on another cut of the crystal, so that change includes rearranging the film from one cut to the other.", "r²SCAN+rVV10": 46.0}]}]}